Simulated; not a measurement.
{"material": "amorphous Al₅₄Ca₃₀Si₁₆ oxynitride with 38% N", "nominal_atomic_percent": {"Al": 24.53, "Ca": 13.63, "N": 20.74, "O": 33.84, "Si": 7.27}, "how_its_cells_were_made": "The learned potential PET-MAD-S 1.6 cooled 6 melts of about 99 atoms (starting temperature 3500 to 3900 K) at 77 to 85 K/ps, with its pressure corrected to DFT's, to 45% of their starting temperature, and then to 300 K in a few ps. VASP, in r²SCAN+rVV10 without spin, then relaxed each glass's atoms and volume at 0 K. Springs kept the hot anions from pairing. So fast a quench leaves more disorder than a real glass has, and the composition may really crystallise or unmix.", "cells": 6, "density": {"method": "The volume that VASP's r²SCAN+rVV10 gave after the learned potential's quench.", "known_error": "It was 4% from the measured density (root mean square) in 45 oxide glasses and dense films.", "g_per_cm3": 2.94}, "thermal_conductivity": {"method": "Calculated by the harmonic theory of Allen and Feldman, in r²SCAN+rVV10 without spin, by our plane-wave PAW DFT code. That relaxed each cell's atoms again at its volume, to 0.003 eV/Å, and found its force constants by perturbation theory, at 500 eV and Γ. They were interpolated to 4×4×4 wavevectors, with the long-ranged forces of the Born charges. A mode's diffusivity sums its couplings to the others by the heat flux, and we gave that sum's delta function a Gaussian's standard deviation of 1.4 meV, which is four spacings of the lower half of the modes. The modes have Bose–Einstein statistics, and the structure is frozen at every temperature. Anharmonicity, the long free paths of sound waves, any electrons' heat and a film's interfaces are left out.", "known_error": "It usually reads low, and it failed its check on films. For about 55 bulk oxide glasses at room temperature, it gave a median 0.8 of the measured value, and 0.65 to 1.1 for eight in ten. About a quarter of those were measured as diffusivities, which we multiplied by our own heat capacities. For 19 oxide and nitride films the median was 0.8 too, but that range was 0.5 to 1.6, and it predicted the changes between one laboratory's films no better than assuming none. In–Zn and In–Ga–Zn oxides read 0.45 to 0.75, and no oxide of Hf or Zr could be checked. Other temperatures are nearly unchecked, and the cold values can be much lower still, as Si₃N₄'s was at 100 K.", "numerical_tests": "In tests on three to fourteen oxide cells each, other k-points, a higher cutoff or HSE06 moved the value at 300 K by under 2%. Twice the atoms moved Al₂O₃'s by 2%, and SiO₂'s by −1 ± 8%. VASP's force constants, with our own sum, agreed within 3% in two cells.", "at_300_k_w_per_m_k": 1.08, "its_standard_error_over_the_cells": 0.02, "by_cell_at_300_k_w_per_m_k": {"1": 1.1, "2": 1.05, "3": 1.08, "4": 1.18, "5": 1.04, "6": 1.06}, "thermal_diffusivity_at_300_k_mm2_per_s": 0.496, "by_temperature_w_per_m_k": {"100 K": 0.487, "150 K": 0.72, "200 K": 0.884, "250 K": 1.0, "300 K": 1.08, "400 K": 1.19, "500 K": 1.25, "600 K": 1.29}}, "minimum_thermal_conductivity": {"method": "Cahill and Pohl's formula, for comparison, with the speeds of sound from Voigt's averages of VASP's r²SCAN+rVV10 elastic constants. For those a learned potential proposed how the ions follow a strain.", "known_error": "For about 75 oxides and nitrides, the value at 300 K was a median 1.0 times the measured one, and 0.7 to 1.6 for eight in ten. Such cells' Young's moduli average about a fifth under the measured ones, so the speeds are probably a tenth low.", "longitudinal_and_transverse_speeds_km_per_s": [7.49, 4.08], "at_300_k_w_per_m_k": 1.3, "at_high_temperature_w_per_m_k": 1.6}, "thermodynamics": {"method": "Our harmonic sums over the same r²SCAN+rVV10 modes of our DFT code, at constant volume.", "known_error": "They weren't checked against measurements. They leave out anharmonicity, expansion, the glass transition and the configurational entropy.", "heat_capacity_j_per_g_k": {"100 K": 0.249, "150 K": 0.411, "200 K": 0.547, "250 K": 0.656, "300 K": 0.743, "400 K": 0.862, "500 K": 0.935, "600 K": 0.981}, "vibrational_entropy_at_300_k_j_per_k_and_mole_of_atoms": 15.1, "zero_point_energy_mev_per_atom": 86.2}, "vibrations": {"method": "Our sums over the same harmonic r²SCAN+rVV10 modes and Allen–Feldman diffusivities of our DFT code, with the cells pooled. A participation ratio is 1 where all atoms share a mode's energy equally.", "known_error": "They weren't checked against measurements. In four cells of various glasses, VASP's wavenumbers agreed within about 5 cm⁻¹ (root mean square). So small a cell describes the lowest band poorly, and overstates a localised mode's participation ratio.", "columns": ["per cent of the modes", "their mean diffusivity in mm²/s", "per cent of the conductivity at 300 K", "their mean participation ratio at Γ", "per cent of the infrared intensity at Γ, by the Born charges of every cell"], "by_wavenumber_per_cm": {"0 to 100": [4.0, 0.988, 11.9, 0.19, 0.9], "100 to 200": [13.5, 0.659, 25.6, 0.34, 3.4], "200 to 300": [15.6, 0.589, 24.6, 0.45, 5.0], "300 to 400": [14.9, 0.487, 17.5, 0.46, 8.1], "400 to 500": [11.6, 0.369, 8.9, 0.41, 10.0], "500 to 600": [9.6, 0.289, 4.8, 0.35, 9.9], "600 to 700": [9.0, 0.232, 3.0, 0.29, 15.0], "700 to 800": [7.9, 0.196, 1.8, 0.2, 20.4], "800 to 900": [7.2, 0.19, 1.2, 0.15, 14.6], "900 to 1000": [4.6, 0.189, 0.6, 0.1, 8.0], "1000 to 1100": [1.9, 0.106, 0.1, 0.05, 4.0], "1100 to 1200": [0.3, 0.067, 0.0, 0.02, 0.7]}}, "dielectric_response": {"method": "Perturbation theory in r²SCAN+rVV10 by our DFT code, on a shifted 2×2×2 mesh, with the ions' part from the harmonic modes at Γ. One soft mode can dominate that part in a cell, so these are medians over every cell.", "known_error": "These weren't themselves checked against measurements. In 356 oxide cells both constants were a median 2% above those of a method in VASP, whose static constant erred by about 25% against measured oxides. That one was 1.6 to 1.8 times too high for five of nine films with much La or Zr, and only 0.4 to 0.6 of the four highest measured constants, those of Nb₂O₅, SrTa₂O₆, LaLuO₃ and a bismuth borate.", "electronic_dielectric_constant": 3.34, "static_dielectric_constant": 10.5, "mean_born_charges_e": {"Al": 2.51, "Ca": 2.37, "N": -2.29, "O": -2.0, "Si": 2.95}}, "run_times": ["r²SCAN+rVV10 relaxation, perturbation theory with a field and Allen–Feldman sums in our DFT code, 6 runs (97 to 101 atoms): 331 to 417 s each on 16 vCPUs (AMD EPYC)."]}